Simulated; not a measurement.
{"formula": "Cr2IrB2", "space_group": "Pnnm", "property": "electric field gradients and quadrupole couplings", "method": {"name": "r²SCAN", "program": "dft", "known_error": "These runs use the DFT code's usual PAW data, as the ground state did."}, "notes": ["The gradients are for atoms at rest. Vzz is the tensor's principal value of largest size. A coupling is the size of eQVzz/h, for the isotope's tabulated quadrupole moment Q (Stone, IAEA, INDC(NDS)-0833, 2021). A site's number counts its element's sites in the structure's order.", "Spin–orbit coupling is left out, which can move the gradients at and beside Ir. In our tests it moved some heavy elements' by next to nothing, and Bi's in Bi₂Se₃ by over half.", "The gradients are those of the magnetic state, whose order, uneven filling of the orbitals or slight distortion can give a site a gradient or an asymmetry that the structure's symmetry forbids. Where it makes a site's atoms differ, the largest is given. An NQR line leaves out the hyperfine field of that order, which would split it.", "The remaining notes are on the crystal's structure and ground state.", "r²SCAN puts the magnetic metals Cr, Fe and Co too low in energy beside many of their compounds, so one that has been made can seem unstable, most of all where that element is among its competing phases.", "r²SCAN can give a metal moments that are too large, or that the real one lacks, and can choose the wrong order."], "caution": "Some of these results are doubtful; see the notes after them.", "values": {"sites": {"Cr1": {"Vzz_1e21_V_per_m2": 1.84, "asymmetry": 0.09, "isotope": "53Cr", "quadrupole_coupling_size_MHz": 6.68, "highest_NQR_line_MHz": 3.35}, "Cr2": {"Vzz_1e21_V_per_m2": 1.98, "asymmetry": 0.84, "isotope": "53Cr", "quadrupole_coupling_size_MHz": 7.19, "highest_NQR_line_MHz": 3.99}, "Ir": {"Vzz_1e21_V_per_m2": 14.9, "asymmetry": 0.39, "Vzz_axis": "along c", "isotope": "191Ir", "quadrupole_coupling_size_MHz": 293, "highest_NQR_line_MHz": 150}, "B1": {"Vzz_1e21_V_per_m2": 0.61, "asymmetry": 0.01, "isotope": "11B", "quadrupole_coupling_size_MHz": 0.599, "highest_NQR_line_MHz": 0.3}, "B2": {"Vzz_1e21_V_per_m2": -0.06, "asymmetry": 0.64, "isotope": "11B", "quadrupole_coupling_size_MHz": 0.063, "highest_NQR_line_MHz": 0.034}}}, "structure": {"cell": {"a": 6.987, "b": 9.013, "c": 3.237}, "sites": [["Cr", "4g", 0.0759, 0.1308, 0], ["Cr", "4g", 0.3104, 0.87, 0], ["Ir", "4g", 0.1257, 0.6096, 0], ["B", "4g", 0.3797, 0.2618, 0], ["B", "4g", 0.3824, 0.4586, 0]], "relaxed_in": "r²SCAN", "starting_structure": "a calculated one from the Materials Project"}, "ground_state": {"method": "r²SCAN", "program": "dft", "energy_above_hull_meV_per_atom": 20, "magnetic_order": "antiferromagnetic"}, "notes_on_the_results": {"notes": ["By Löwdin's projections in the DFT code, Ir's d orbitals hold 7.82 electrons, and dxy + dx²−y² − (dxz + dyz)/2 − dz² is −0.11, with z along the axis of Vzz. These counts move charge from anions to cations, so they compare only between sites with like neighbours, and to about 0.03 electron. A positive imbalance makes Vzz more positive, but uneven p orbitals, which aren't counted, often outweigh it.", "The gradient at Ir is less sure than the known error says.", "At Cr1, Cr2, B1 and B2, a coarser mesh of k-points may change the gradient by up to a quarter, or by 0.04 × 10²¹ V/m² where it is small.", "Where the asymmetry is near 1, Vzz's sign and axis say little.", "The remaining notes are on the crystal's structure and ground state.", "Another structure of this formula, one from the Materials Project in space group Cmcm, lies 18 meV per atom below the crystal."]}, "run_times": {"this_property": ["r²SCAN single point with electric field gradients (20 atoms, 960 k-points, spin-polarised): 3.6 min on 16 vCPUs (Intel Xeon).", "r²SCAN single point with electric field gradients on a coarser k-mesh as a check (20 atoms, 440 k-points, spin-polarised): 2.3 min on 16 vCPUs (Intel Xeon).", "r²SCAN single point (20 atoms, 440 k-points, spin-polarised): 1.9 min on 16 vCPUs (AMD EPYC).", "Together these used 2.1 vCPU-hours."]}}